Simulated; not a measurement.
{"title": "Co-reactant's ligand exchange, on hydroxylated monoclinic ZrO₂(001), with 7.5 bridging OH per nm²: first AlMe₂(OiPr) monomer binds at O–H and loses Me as CH₄; and in this step H₂O replaces the grafted group's Me with OH, releasing CH₄", "sort": "co-reactant's ligand exchange", "process": "Steps of this sort occur in a co-reactant's half-cycle of atomic layer deposition. These molecules and this surface are one of many combinations that were calculated for comparison, and need not be a working process.", "equation": "O–AlMe(OiPr)* + H₂O → O–Al(OH)(OiPr)* + CH₄", "notation": "A star marks what is bound to the surface. The atoms before a grafted atom count the surface's hydrogens that its ligands have taken, and it may be bonded to more. Me is methyl and OiPr is isopropoxo.", "surface": "hydroxylated monoclinic ZrO₂(001), with 7.5 bridging OH per nm², carrying the product of O–H* + AlMe₂(OiPr) → O–AlMe(OiPr)* + CH₄. Its Al atom is bonded to two O and one OH of the face's own", "molecules": ["AlMe₂(OiPr), isopropoxodimethylaluminium (DMAI)", "H₂O, water", "CH₄, methane"], "series": [{"series": "on several surfaces: first AlMe₂(OiPr) monomer binds at X–H and loses Me as CH₄; and in this step H₂O replaces the grafted group's Me with OH, releasing CH₄", "what_changes": "the surface", "here": "hydroxylated monoclinic ZrO₂(001), with 7.5 bridging OH per nm²"}, {"series": "on hydroxylated monoclinic ZrO₂(001), with 7.5 bridging OH per nm²: first a precursor of Al binds at O–H and loses Me as CH₄; and in this step H₂O replaces the grafted group's Me with OH, releasing CH₄", "what_changes": "the rest of the precursor", "here": "AlMe₂(OiPr) monomer"}], "method": {"slab": "The slab was cut from the bulk crystal, with 4 trilayers, of which the lowest is held. Water was split on it, at places that were sought with the learned potential PET-MAD and ranked in r²SCAN+rVV10. Its back has the same ending, which is held too. The cell has r²SCAN+rVV10's own lattice constants. For this record DFT relaxed all but the 36 held atoms of the slab's 135 (AlZr₃₂C₄H₂₅O₇₃), in a periodic cell of 10.26 by 10.46 Å at 90° (1.07 nm²) that is 27.5 Å high. Any DFT that went into making the slab beforehand, as for its lattice constants, was done in our DFT code, another plane-wave PAW code.", "dft": "Plane-wave PAW DFT in VASP 6.6.1, with a cutoff of 500 eV, the Γ point alone, Gaussian smearing of 0.01 eV and a dipole correction. Each gas is one molecule in a box, at the same cutoff. The PAW datasets are VASP's Al, C_GW_new, H_GW, O_GW_new and Zr_sv_GW, whose projectors are applied in real space on slabs. Structures were converged on r²SCAN+rVV10's own forces, to 0.03 eV/Å unless a doubt says otherwise, by our optimiser, in which a learned potential only chooses the next point. Each energy is then a single point from a fresh start, with its total moment held at a whole number. Where a closed shell on a slab had orbitals that polarise easily, or a narrow gap, a start with opposed moments was tried too, and a triplet if that won, if the gap was narrow or, in r²SCAN+rVV10, if one atom had filled and empty levels close together. A molecule with a small gap was tried at other total moments. Other methods began from r²SCAN+rVV10's moments, and on a slab kept an open shell's total. The lowest state is given, and that search can miss a lower one. The values in HSE06-D3(BJ), rev-vdW-DF2 and RPBE are such single points on r²SCAN+rVV10's structures, and not those methods' own minima or saddles. RPBE has no dispersion term, so can put a state that dispersion binds, as it does a large adsorbed molecule, far too high. Short launches in RPBE start each run, seed its spins, and print the charges of r²SCAN+rVV10's orbitals, which they then hold still. Their energies and forces, of which VASP can warn, aren't used.", "search": "Paths were searched with the potential PET-MAD (PET-MAD-S 1.6, learned from r²SCAN without spin), with D3(BJ) added. From 2 choices of reacting atoms it relaxed 198 poses with the bonds half made, tried to climb from 24 of them to saddles, and drove the bonds from 20 other starts, and found 35 paths, repeats included. The choices were of these sorts: at the grafted Al, with the molecule's hydrogen going straight to the Me; at the grafted Al, with the molecule's proton passed on by an OH bonded to one Al and two Zr. A second learned potential made 138 further searches for saddles and relaxed 200 poses of the adsorbed gas. The path that is given began as the second potential's proposal. 6 of the lowest paths were then tried in DFT. The record gives one that runs downhill from the gas if there is one, and otherwise the lowest, preferring those without side reactions. Each saddle has a negative curvature in DFT, and was followed down on both sides. A lower path, or another reaction altogether, may exist. Any barrier between the gas and the path's start wasn't searched for in DFT.", "zero_point_terms": "They are harmonic, from the vibrations of 13 atoms at and around the reacting bonds, with all the others held. Each is for r²SCAN+rVV10's own states, and needn't suit a method whose value is between others. DFT's are from central differences of 0.03 Å, which soften the turning of an X–H, so that a free H₂'s or HF's reads up to about 200i cm⁻¹. "}, "known_errors": ["This sort of step missed our check against measurements. Against 4 measured apparent activation energies, of silanes with silica's OH and of water with Al–CH₃, with zero-point terms added, r²SCAN+rVV10 was off by 0.27 eV on average (31% of their mean size), and too low in 2. On the same structures the error was 0.26 eV (30%) in HSE06-D3(BJ), 0.28 eV (33%) in rev-vdW-DF2, 0.48 eV (56%) in RPBE. Of 5 differences over 0.3 eV between those cases, r²SCAN+rVV10 had the right sign in 3, and was off by 0.45 eV (55%) on average. One reference was measured in supercritical CO₂, and one is our slope through two measured rates. No barrier of a metal precursor, or on a nitride, was checked. As a rough test of energies, one molecule's ligand exchanges in r²SCAN+rVV10 released this share of a whole cycle's measured heat, which includes the film's condensation: 72% for Al₂O₃. These checks, and any counts of repeated searches, are from calculations in our DFT code, another code. On our DFT code's structures for 81 cases, VASP's barriers and energies differed from that code's by a mean 0.016 eV in r²SCAN+rVV10 (1.4% of their mean size), by 0.009 eV or less in HSE06-D3(BJ) and RPBE (under 1%), and by 0.031 eV in rev-vdW-DF2 (3%). In the 38 quickest of 64 cases that were repeated whole, r²SCAN+rVV10's values differed by a median 0.013 eV (1%). But three of those searches ended with another path or site, and had values up to fourfold, or 1.5 eV, apart.", "In 97 random steps of this kind, searched with one potential, a second search with twice the tries found a path more than 0.1 eV lower, or one with no barrier, in 16, where barriers averaged 0.9 eV. Three slower ones hadn't ended, and neither search can find a mechanism that wasn't among its routes.", "In our DFT code, a finer k-mesh moved barriers and reaction energies by under 0.01 eV on average (under 1%), and by 0.17 eV at most.", "Energies are electronic ones, extrapolated to no smearing, with no zero-point, thermal or entropy terms and no spin–orbit coupling. They hold for this slab and coverage, and the slab's size wasn't varied for this case."], "reacting_bonds": {"site_and_mechanism": "at the grafted Al, with the molecule's hydrogen going straight to the Me", "bonds_to_form": ["H137–C121", "Al120–O136"], "bonds_to_break": ["O136–H137", "Al120–C121"]}, "outcome": "Two saddles were found on the path.", "values": [{"quantity": "barrier", "definition": "The energy of saddle 1 less that of the path's start. It's the path's largest rise from a minimum to a later saddle.", "eV": {"r²SCAN+rVV10": 0.85, "HSE06-D3(BJ)": 0.93, "rev-vdW-DF2": 0.85, "RPBE": 0.87}, "agreement": "The slab's 3 methods with dispersion span 0.08 eV, or 9% of r²SCAN+rVV10's value.", "zero_point_term_to_add_eV": {"r²SCAN+rVV10": -0.1}}, {"quantity": "saddle's energy from the gas", "definition": "The energy of saddle 1 less that of the reactants apart. It's negative where the saddle lies below the gas's level.", "eV": {"r²SCAN+rVV10": -0.19, "HSE06-D3(BJ)": 0.0, "rev-vdW-DF2": -0.05, "RPBE": 0.61}, "agreement": "The slab's 3 methods with dispersion span 0.19 eV, or 100% of r²SCAN+rVV10's value. RPBE, without dispersion, has the opposite sign to r²SCAN+rVV10.", "zero_point_term_to_add_eV": {"r²SCAN+rVV10": 0.01}}, {"quantity": "reverse barrier", "definition": "The energy of saddle 1 less that of the path's end. It's the largest such rise on the way back from the path's end.", "eV": {"r²SCAN+rVV10": 1.07, "HSE06-D3(BJ)": 1.09, "rev-vdW-DF2": 1.07, "RPBE": 1.27}, "agreement": "The slab's 3 methods with dispersion span 0.02 eV, or 2% of r²SCAN+rVV10's value.", "zero_point_term_to_add_eV": {"r²SCAN+rVV10": -0.11}}, {"quantity": "adsorption energy", "definition": "The energy of the path's start less that of the reactants apart. It's negative where the gas binds, before it reacts. Only places near the reacting sites were searched.", "eV": {"r²SCAN+rVV10": -1.04, "HSE06-D3(BJ)": -0.93, "rev-vdW-DF2": -0.9, "RPBE": -0.26}, "agreement": "The slab's 3 methods with dispersion agree on the sign, and span 0.14 eV, or 13% of r²SCAN+rVV10's value. RPBE, without dispersion, has the same sign as r²SCAN+rVV10.", "zero_point_term_to_add_eV": {"r²SCAN+rVV10": 0.11}}, {"quantity": "reaction energy", "definition": "The energy of the products apart less that of the reactants apart. It's negative where the step releases energy. The surface after was relaxed from this path's end, and may not be in its lowest form.", "eV": {"r²SCAN+rVV10": -1.1, "HSE06-D3(BJ)": -0.91, "rev-vdW-DF2": -0.98, "RPBE": -0.71}, "agreement": "The slab's 3 methods with dispersion agree on the sign, and span 0.19 eV, or 17% of r²SCAN+rVV10's value. RPBE, without dispersion, has the same sign as r²SCAN+rVV10.", "zero_point_term_to_add_eV": {"r²SCAN+rVV10": 0.09}}, {"quantity": "reaction energy to the lowest product found", "definition": "The same equation's energy, to the lowest product of a separate search over sites and conformers, which a learned potential proposed and DFT relaxed. No path to that product was calculated. This case's series take this value. Its route or site, before it relaxed: at the grafted Al, with the molecule's proton passed on by an OH bonded to one Al and two Zr. In it O113 is bonded to H137, Al120, Zr97 and Zr94; Al120 is bonded to O136, O103, O105, O128 and O113; O136 is bonded to H138 and Al120; H137 is bonded to O113.", "eV": {"r²SCAN+rVV10": -1.63, "HSE06-D3(BJ)": -1.48, "rev-vdW-DF2": -1.52, "RPBE": -1.54}, "agreement": "The slab's 3 methods with dispersion agree on the sign, and span 0.15 eV, or 9% of r²SCAN+rVV10's value. RPBE, without dispersion, has the same sign as r²SCAN+rVV10."}, {"quantity": "reaction energy before anything leaves", "definition": "The energy of the path's end less that of the reactants apart.", "eV": {"r²SCAN+rVV10": -1.26, "HSE06-D3(BJ)": -1.09, "rev-vdW-DF2": -1.11, "RPBE": -0.66}, "agreement": "The slab's 3 methods with dispersion agree on the sign, and span 0.17 eV, or 13% of r²SCAN+rVV10's value. RPBE, without dispersion, has the same sign as r²SCAN+rVV10.", "zero_point_term_to_add_eV": {"r²SCAN+rVV10": 0.12}}, {"quantity": "desorption energy of what leaves", "definition": "The energy of the products apart less that of the path's end. It includes the surface's relaxation afterwards, and no barrier to it was searched for.", "eV": {"r²SCAN+rVV10": 0.16, "HSE06-D3(BJ)": 0.18, "rev-vdW-DF2": 0.13, "RPBE": -0.05}, "agreement": "The slab's 3 methods with dispersion agree on the sign, and span 0.05 eV, or 31% of r²SCAN+rVV10's value. RPBE, without dispersion, has the opposite sign to r²SCAN+rVV10.", "zero_point_term_to_add_eV": {"r²SCAN+rVV10": -0.03}}], "rate_constants": {"about": "log₁₀ of rates in s⁻¹ over one saddle at one site, by harmonic transition-state theory. Each takes its method's energies, and r²SCAN+rVV10's quantum vibrations of the atoms that the zero-point terms cover, with those under 50 cm⁻¹ raised to that. The spread is that of the methods with dispersion. It isn't the whole error, since tunnelling, other paths, anharmonic motion and the other atoms' entropy are left out. None is given where a barrier is too low for the theory, or from a molecule that the method binds by under 3kT. They haven't been checked against measurements, and aren't rates of growth or etching.", "tables": [{"of": "From the gas over saddle 1. It's for a free site and an ideal gas at 1 Torr, and holds while adsorbed molecules mostly desorb again. None is given where they would mostly fill the site.", "rates": [{"celsius": 200, "log10_per_second": {"r²SCAN+rVV10": 3.4, "HSE06-D3(BJ)": 1.4, "rev-vdW-DF2": 1.9, "RPBE": -5.1}, "spread_in_decades": 2.0}, {"celsius": 300, "log10_per_second": {"r²SCAN+rVV10": 3.0, "HSE06-D3(BJ)": 1.4, "rev-vdW-DF2": 1.8, "RPBE": -4.0}, "spread_in_decades": 1.6}, {"celsius": 400, "log10_per_second": {"r²SCAN+rVV10": 2.8, "HSE06-D3(BJ)": 1.4, "rev-vdW-DF2": 1.7, "RPBE": -3.2}, "spread_in_decades": 1.4}]}, {"of": "From the path's start over saddle 1. The molecule can desorb instead, so this doesn't rank gases by how readily they react.", "rates": [{"celsius": 100, "log10_per_second": {"r²SCAN+rVV10": 2.1, "HSE06-D3(BJ)": 1.1, "rev-vdW-DF2": 2.1, "RPBE": 1.9}, "spread_in_decades": 1.0}, {"celsius": 200, "log10_per_second": {"r²SCAN+rVV10": 4.2, "HSE06-D3(BJ)": 3.4, "rev-vdW-DF2": 4.2, "RPBE": 4.1}, "spread_in_decades": 0.8}, {"celsius": 300, "log10_per_second": {"r²SCAN+rVV10": 5.6, "HSE06-D3(BJ)": 4.9, "rev-vdW-DF2": 5.6, "RPBE": null}, "spread_in_decades": 0.7}, {"celsius": 400, "log10_per_second": {"r²SCAN+rVV10": 6.6, "HSE06-D3(BJ)": 6.0, "rev-vdW-DF2": 6.6, "RPBE": null}, "spread_in_decades": 0.6}]}, {"of": "Backwards from the path's end over saddle 1. The molecule can desorb instead, so this doesn't rank gases by how readily they react.", "rates": [{"celsius": 100, "log10_per_second": {"r²SCAN+rVV10": -2.3, "HSE06-D3(BJ)": -2.6, "rev-vdW-DF2": -2.3, "RPBE": null}, "spread_in_decades": 0.3}, {"celsius": 200, "log10_per_second": {"r²SCAN+rVV10": 0.3, "HSE06-D3(BJ)": 0.1, "rev-vdW-DF2": null, "RPBE": null}}, {"celsius": 300, "log10_per_second": {"r²SCAN+rVV10": null, "HSE06-D3(BJ)": 1.9, "rev-vdW-DF2": null, "RPBE": null}}]}]}, "notes": ["HSE06-D3(BJ)'s exact exchange is on VASP's coarser grid (PRECFOCK = Fast). "], "states": {"about": "All of these are r²SCAN+rVV10's, unless a key names another method. An atom's number is its place in the cell, and a bonded neighbour is any atom within about 1.3 times the sum of the covalent radii, which at a saddle can be a mere contact. Energies count from the surface before the step, with any arriving gas far away. An imaginary wavenumber is from DFT's curvature along a direction that the optimiser's model gave, so its size is roughly a lower limit. Stiff vibrations are the harmonic ones above 1300 cm⁻¹, of the atoms around the reacting bonds alone. A slab's gap and edges are those of the whole thin slab at its k-points, surface states and underside included, so they aren't the material's own. Where a molecule has no bound empty level, its LUMO is a state of its box. The dipole is the whole cell's, and is positive where its positive end is on top. Bader's charges are from VASP's smooth valence density, in basins that critic2 found, and in tests lay up to 0.23 e from those of our DFT code (about 6% of Si's, and 10% of H's). ", "in_order": [{"state": "the surface before the step", "is": "a minimum", "lengths_Å": {"Al120–C121": 1.97}, "stiff_vibrations_per_cm": [1447, 1462, 2986, 3045, 3111, 3801], "bonded_neighbours_Å": {"Al120": "O103 1.83, O105 1.84, O128 1.86, O113 2.10, C121 1.97", "C121": "H124 1.09, H122 1.10, H123 1.10, Al120 1.97"}, "bader_charges_e": {"Al120": 2.44, "C121": -0.63}, "gap_eV": {"r²SCAN+rVV10": 3.74, "HSE06-D3(BJ)": 4.76}, "band_edges_from_the_vacuum_eV": {"r²SCAN+rVV10": {"highest_filled": -6.41, "lowest_empty": -2.67}, "HSE06-D3(BJ)": {"highest_filled": -7.08, "lowest_empty": -2.31}}, "dipole_e_Å": 0.02}, {"state": "the arriving gas", "is": "a molecule of H₂O", "lengths_Å": {"O136–H137": 0.96}, "stiff_vibrations_per_cm": [1629, 3778, 3882], "bonded_neighbours_Å": {"O136": "H137 0.96, H138 0.96", "H137": "O136 0.96"}, "bader_charges_e": {"O136": -1.25, "H137": 0.62}, "homo_lumo_gap_eV": {"r²SCAN+rVV10": 7.19, "HSE06-D3(BJ)": 7.95}}, {"state": "the path's start", "is": "a minimum", "energy_eV": -1.04, "lengths_Å": {"H137–C121": 3.17, "Al120–O136": 3.74, "O136–H137": 0.96, "Al120–C121": 1.98}, "bonded_neighbours_Å": {"Al120": "O105 1.82, O103 1.83, O128 1.87, O113 2.08, C121 1.98", "C121": "H124 1.09, H122 1.10, H123 1.10, Al120 1.98", "O136": "H137 0.96, H138 0.99, Zr97 2.43", "H137": "O136 0.96"}, "bader_charges_e": {"Al120": 2.44, "C121": -0.57, "O136": -1.32, "H137": 0.64, "sum over the atoms from the gas": 0.01}, "gap_eV": {"r²SCAN+rVV10": 3.92, "HSE06-D3(BJ)": 4.94}, "dipole_e_Å": 0.2, "other_bonds_since_the_reactants": "Zr97–O136 formed"}, {"state": "saddle 1", "is": "a saddle", "energy_eV": -0.19, "lengths_Å": {"H137–C121": 1.38, "Al120–O136": 3.07, "O136–H137": 1.29, "Al120–C121": 2.19}, "angles_deg": {"O136–H137–C121": 169, "Al120–C121–H137": 73, "H137–O136–Al120": 39, "C121–Al120–O136": 58}, "imaginary_wavenumber_per_cm": 1113, "stiff_vibrations_per_cm": [1471, 1484, 1645, 2906, 3041, 3130, 3772, 3798], "bonded_neighbours_Å": {"Al120": "O105 1.76, O103 1.81, O128 1.81, O113 1.93, C121 2.19", "C121": "H124 1.09, H122 1.10, H123 1.11, H137 1.38, Al120 2.19", "O136": "H138 0.96, Zr97 2.23", "H137": "C121 1.38"}, "bader_charges_e": {"Al120": 2.48, "C121": -0.41, "O136": -1.27, "H137": 0.45}, "gap_eV": {"r²SCAN+rVV10": 4.37, "HSE06-D3(BJ)": 5.46}, "dipole_e_Å": 0.45, "other_bonds_since_the_reactants": "Zr97–O136 formed"}, {"state": "intermediate 1", "is": "a minimum", "energy_eV": -1.09, "lengths_Å": {"H137–C121": 1.09, "Al120–O136": 3.61, "O136–H137": 2.41, "Al120–C121": 3.5}, "bonded_neighbours_Å": {"Al120": "O105 1.72, O128 1.73, O103 1.74, O113 1.80", "C121": "H124 1.09, H122 1.09, H137 1.09, H123 1.09", "O136": "H138 0.97, Zr97 2.04", "H137": "C121 1.09"}, "bader_charges_e": {"Al120": 2.47, "C121": 0.02, "O136": -1.31, "H137": 0.01}, "gap_eV": {"r²SCAN+rVV10": 4.35, "HSE06-D3(BJ)": 5.51}, "dipole_e_Å": 0.35, "other_bonds_since_the_reactants": "Zr97–O136 formed"}, {"state": "saddle 2", "is": "a saddle", "energy_eV": -0.62, "lengths_Å": {"H137–C121": 1.09, "Al120–O136": 2.64, "O136–H137": 2.65, "Al120–C121": 4.33}, "angles_deg": {"O136–H137–C121": 147, "Al120–C121–H137": 41, "H137–O136–Al120": 85, "C121–Al120–O136": 56}, "bonded_neighbours_Å": {"Al120": "O128 1.75, O105 1.75, O113 1.77, O103 1.78", "C121": "H124 1.09, H122 1.09, H123 1.09, H137 1.09", "O136": "H138 0.96, Zr97 2.06", "H137": "C121 1.09"}, "bader_charges_e": {"Al120": 2.47, "C121": -0.04, "O136": -1.29, "H137": 0.02}, "gap_eV": {"r²SCAN+rVV10": 4.33, "HSE06-D3(BJ)": 5.45}, "dipole_e_Å": 0.31, "other_bonds_since_the_reactants": "Zr97–O136 formed, and Zr97–O113 parted"}, {"state": "the path's end", "is": "a minimum", "energy_eV": -1.26, "lengths_Å": {"H137–C121": 1.09, "Al120–O136": 1.86, "O136–H137": 2.88, "Al120–C121": 4.31}, "bonded_neighbours_Å": {"Al120": "O128 1.78, O103 1.79, O136 1.86, O105 1.89, O113 1.89", "C121": "H124 1.09, H137 1.09, H123 1.09, H122 1.09", "O136": "H138 0.97, Al120 1.86, Zr97 2.18", "H137": "C121 1.09"}, "bader_charges_e": {"Al120": 2.49, "C121": 0.05, "O136": -1.45, "H137": 0.01}, "gap_eV": {"r²SCAN+rVV10": 4.33, "HSE06-D3(BJ)": 5.46}, "dipole_e_Å": 0.38, "other_bonds_since_the_reactants": "Zr97–O136 formed, and Zr97–O113 parted"}, {"state": "the surface after the step", "is": "a minimum", "lengths_Å": {"Al120–O136": 1.86}, "stiff_vibrations_per_cm": [3614, 3782], "bonded_neighbours_Å": {"Al120": "O128 1.78, O103 1.79, O136 1.86, O105 1.89, O113 1.89", "O136": "H138 0.97, Al120 1.86, Zr97 2.18"}, "bader_charges_e": {"Al120": 2.49, "O136": -1.45}, "gap_eV": {"r²SCAN+rVV10": 4.32, "HSE06-D3(BJ)": 5.46}, "band_edges_from_the_vacuum_eV": {"r²SCAN+rVV10": {"highest_filled": -6.44, "lowest_empty": -2.12}, "HSE06-D3(BJ)": {"highest_filled": -7.22, "lowest_empty": -1.76}}, "dipole_e_Å": 0.35, "other_bonds_since_the_reactants": "Zr97–O136 formed, and Zr97–O113 parted"}, {"state": "the leaving gas", "is": "a molecule of CH₄", "lengths_Å": {"H137–C121": 1.09}, "bonded_neighbours_Å": {"C121": "H123 1.09, H122 1.09, H124 1.09, H137 1.09", "H137": "C121 1.09"}, "bader_charges_e": {"C121": 0.0, "H137": -0.01}, "homo_lumo_gap_eV": {"r²SCAN+rVV10": 9.67, "HSE06-D3(BJ)": 10.15}}]}, "structures": {"about": "Positions in Å of the reacting groups and the atoms that hold them, with the vacuum along +z. The slab is periodic in its plane, so two bonded atoms may be printed a cell apart. The minima and saddles are r²SCAN+rVV10's.", "the path's start": "Zr97 3.84 5.51 15.89; O103 0.48 4.27 16.45; O105 2.25 6.44 16.83; O113 2.87 3.99 17.16; Al120 1.30 5.21 17.78; C121 1.87 4.77 19.63; H122 2.96 4.77 19.72; H123 1.57 3.74 19.87; H124 1.49 5.39 20.44; O128 -0.35 6.06 17.95; O136 4.84 6.43 17.91; H137 4.65 6.01 18.76; H138 5.82 6.45 17.79", "saddle 1": "Zr97 3.87 5.53 15.94; O103 0.46 4.25 16.41; O105 2.17 6.43 16.72; O113 2.74 3.94 17.21; Al120 1.35 5.20 17.66; C121 2.33 5.19 19.61; H122 3.10 4.52 20.00; H123 1.44 4.53 19.65; H124 2.13 5.96 20.36; O128 -0.26 5.90 18.07; O136 4.24 6.17 18.04; H137 3.22 5.74 18.72; H138 5.06 5.94 18.49", "saddle 2": "Zr97 3.98 5.49 15.90; O103 0.62 4.55 15.84; O105 2.30 6.46 16.80; O113 1.55 3.46 17.77; Al120 1.28 5.16 17.38; C121 2.87 3.24 20.91; H122 3.70 2.54 20.88; H123 1.96 2.74 20.58; H124 2.73 3.58 21.94; O128 -0.24 5.82 17.93; O136 3.85 4.93 17.88; H137 3.08 4.09 20.27; H138 4.52 4.28 18.13", "the path's end": "Zr97 3.90 5.45 15.84; O103 0.78 4.63 15.75; O105 2.39 6.49 16.85; O113 0.81 3.21 17.71; Al120 1.38 4.99 17.40; C121 2.79 2.21 20.38; H122 2.89 1.59 19.48; H123 1.74 2.28 20.67; H124 3.36 1.75 21.19; O128 -0.11 5.84 17.88; O136 3.11 4.31 17.52; H137 3.19 3.21 20.18; H138 3.31 3.38 17.67"}, "run_times": ["search for the lowest product with the learned potential PET-MAD and D3(BJ), 2 runs (138 to 140 atoms): 358 to 824 s each on 16 vCPUs (AMD EPYC, Intel Xeon).", "first guesses at the step's saddles with the learned potential PET-MAD and D3(BJ), 2 runs (138 to 140 atoms): 642 to 669 s each on 16 vCPUs (AMD EPYC).", "relaxations with a learned potential, and not DFT, 3 runs (133 to 138 atoms): 47 to 74 s each on one shared H100.", "checks of the proposed structures with the learned potential PET-MAD and D3(BJ), 3 runs (138 to 140 atoms): 41 to 251 s each on 8 vCPUs (AMD EPYC, Intel Xeon).", "r²SCAN+rVV10 relaxation in VASP, with the learned potential PET-MAD choosing the steps, 15 runs (120 to 138 atoms): 285 to 1,362 s each on 32 vCPUs (AMD EPYC, Intel Xeon).", "r²SCAN+rVV10 single point in VASP, after a rough start in RPBE, 20 runs (120 to 138 atoms): 228 to 601 s each on 32 vCPUs (AMD EPYC, Intel Xeon).", "r²SCAN+rVV10 relaxation of a molecule in VASP, with the learned potential PET-MAD choosing the steps, 4 runs (3 to 20 atoms): 77 to 2,907 s each on 8 vCPUs (AMD EPYC, Intel Xeon).", "r²SCAN+rVV10 single point of a molecule in VASP, after a rough start in RPBE, 4 runs (3 to 20 atoms): 82 to 180 s each on 8 vCPUs (AMD EPYC, Intel Xeon).", "search for the step's paths with the learned potential PET-MAD and D3(BJ) (138 atoms): 5,730 s on 16 vCPUs (AMD EPYC).", "searches for saddles and their ends with a learned potential, and not DFT, 3 runs (138 atoms): 15 to 401 s each on one shared H100.", "turning groups about their bonds, with no energies: 3 s on 4 vCPUs (AMD EPYC).", "r²SCAN+rVV10 search for saddles and their ends in VASP, with the learned potential PET-MAD choosing the steps (138 atoms): 7,403 s on 32 vCPUs (AMD EPYC).", "rev-vdW-DF2 single point in VASP, after a rough start in RPBE, 8 runs (133 to 138 atoms): 241 to 297 s each on 16 vCPUs (AMD EPYC, Intel Xeon).", "RPBE single point in VASP, after a rough start in RPBE, 8 runs (133 to 138 atoms): 182 to 287 s each on 16 vCPUs (AMD EPYC, Intel Xeon).", "HSE06-D3(BJ) single point in VASP, after a rough start in RPBE, 8 runs (133 to 138 atoms): 582 to 1,715 s each on 32 vCPUs (AMD EPYC).", "rev-vdW-DF2 single point of a molecule in VASP, after a rough start in RPBE, 2 runs (3 to 5 atoms): 31 to 32 s each on 8 vCPUs (AMD EPYC, Intel Xeon).", "RPBE single point of a molecule in VASP, after a rough start in RPBE, 2 runs (3 to 5 atoms): 17 to 25 s each on 8 vCPUs (AMD EPYC).", "HSE06-D3(BJ) single point of a molecule in VASP, after a rough start in RPBE, 2 runs (3 to 5 atoms): 25 to 35 s each on 8 vCPUs (AMD EPYC).", "r²SCAN+rVV10 force constants by finite differences in VASP, 7 runs (133 to 138 atoms): 5,243 to 9,847 s each on 32 vCPUs (AMD EPYC, Intel Xeon).", "r²SCAN+rVV10 force constants by finite differences in VASP, 2 runs (3 to 5 atoms): 363 to 656 s each on 8 vCPUs (AMD EPYC)."]}